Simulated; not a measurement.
{"formula": "Li3RuO4", "space_group": "P2/c", "property": "dielectric response", "method": {"name": "r²SCAN finite displacements for the vibrations and the Born charges, by forces and Berry phases, and HSE06 perturbation theory for the electronic permittivity, at 0 K, in its magnetic order", "program": "dft", "known_error": "In our tests of this method on magnetic insulators in which HSE06 gave a value, most of them with a U, the electronic permittivity was typically 5% from the measured one (12 crystals, whose mean errors reached 10%), and the static one typically 7% (15, many measured at room temperature, whose mean errors reached 21%), but no tested crystal had a moment on a 4d or 5d metal."}, "notes": ["Perturbation theory here doesn't take r²SCAN with spin, so the electronic permittivity is HSE06's, on the same structure.", "The indices and the reflectance, at normal incidence, hold well below the gap and above the vibrations, and the polarisability is by Clausius and Mossotti's relation. A single permittivity is a mean over directions, and the single index and the reflectance follow from the mean electronic permittivity. The principal indices are listed lowest first, and the birefringence is their spread.", "Tensors have x along a and y in the plane of a and b, and a Born tensor is that of the atom at its site's listed position, with a row for each direction of the field. An element's sites are numbered in the structure's order.", "The listed frequencies are harmonic, at Γ and transverse, with each degenerate set given once. Stability away from Γ wasn't calculated.", "The remaining notes are on the crystal's structure and ground state.", "r²SCAN can choose the wrong magnetic order, or give one to a crystal that really has none."], "caution": "Some of these results are doubtful; see the notes after them.", "structure": {"cell": {"a": 5.085, "b": 5.857, "c": 5.077, "beta": 110.24}, "sites": [["Li", "2e", 0, 0.1051, 0.25], ["Li", "2e", 0, 0.6345, 0.25], ["Li", "2f", 0.5, 0.879, 0.25], ["Ru", "2f", 0.5, 0.3553, 0.25], ["O", "4g", 0.2574, 0.1377, 0.0198], ["O", "4g", 0.2748, 0.3893, 0.4939]], "relaxed_in": "r²SCAN", "starting_structure": "a measured one from the Crystallography Open Database"}, "values": {"static_permittivity": 19.6, "electronic_permittivity": 4.75, "ionic_permittivity": 14.9, "refractive_index": 2.18, "principal_refractive_indices": [1.986, 2.186, 2.351], "birefringence": 0.365, "reflectance_below_the_gap": 0.138, "electronic_polarisability_Å3_per_formula_unit": 9.41, "static_permittivity_tensor": [[16.9, 0, -4.3], [0, 18.0, 0], [-4.3, 0, 24.0]], "electronic_permittivity_tensor": [[4.04, 0, -0.37], [0, 4.78, 0], [-0.37, 0, 5.43]], "born_charges_e": [{"site": "Li1", "mean": 1.42, "tensor": [[1.57, 0, 0.22], [0, 1.61, 0], [0.47, 0, 1.08]]}, {"site": "Li2", "mean": 1.16, "tensor": [[1.69, 0, 0.19], [0, 0.56, 0], [0.01, 0, 1.24]]}, {"site": "Li3", "mean": 1.0, "tensor": [[0.47, 0, -0.26], [0, 1.5, 0], [-0.4, 0, 1.03]]}, {"site": "Ru", "mean": 4.73, "tensor": [[3.38, 0, -0.96], [0, 4.54, 0], [-0.87, 0, 6.28]]}, {"site": "O1", "mean": -2.01, "tensor": [[-1.51, -0.47, -0.35], [-0.67, -2.5, -0.87], [-0.46, -0.75, -2.03]]}, {"site": "O2", "mean": -2.14, "tensor": [[-2.05, 0.06, 0.75], [0.12, -1.6, -0.79], [0.86, -0.98, -2.78]]}], "infrared_active_frequencies_cm-1": [172, 200, 222, 254, 284, 296, 299, 329, 338, 364, 398, 399, 405, 417, 434, 452, 518, 519, 593, 679, 685], "permittivity_that_each_adds": [2.58, 1.38, 2.01, 0.41, 1.29, 1.09, 0.1, 1.14, 0.69, 0.23, 0.22, 0.21, 0.98, 0.56, 0.21, 0.44, 0.7, 0.13, 0.25, 0.16, 0.13], "other_optical_frequencies_cm-1": [151, 216, 227, 241, 246, 257, 272, 285, 296, 338, 339, 360, 390, 401, 415, 425, 431, 439, 471, 497, 557, 575, 682, 742], "highest_polar_longitudinal_frequency_cm-1": 778}, "ground_state": {"method": "r²SCAN", "program": "dft", "energy_above_hull_meV_per_atom": 0, "magnetic_order": "antiferromagnetic"}, "notes_on_the_results": {"notes": ["Of the 14.9 that the ions add to the mean permittivity, 2.58 comes from the vibration at 172 cm⁻¹ (kinetic energy 83% Li and 11% O), 2.01 from that at 222 cm⁻¹ (88% Li) and 1.38 from that at 200 cm⁻¹ (81% Li and 13% O). The polar vibrations' mean frequency, weighted by what each adds and taken over inverse squares, is 251 cm⁻¹.", "The lowest optical vibration's kinetic energy is 64% Ru, 19% Li and 17% O, and the highest one's 89% O.", "Where the gap without exact exchange is narrow or closed, as it is here, HSE06's electronic permittivity can be far off.", "The structure's symmetry forbids piezoelectricity.", "For comparison, the crystal was relaxed again and calculated wholly in PBEsol, with a U of 3.5 eV on Ru. Its volume there is 0.4% smaller. Its gap on the k-mesh is then 1.52 eV. That gives a mean electronic permittivity of 5.88 and a static one of 20.4, with the lowest vibration at 152 cm⁻¹. That relaxation, and any run in PBEsol with phonons or Berry phases, count in this record's times, but not in its values.", "The remaining notes are on the crystal's structure and ground state.", "Without a U, the gap in r²SCAN of a compound with moments on an open d shell can be several times too narrow.", "The ground state leaves out spin–orbit coupling, which is strong on Ru, and can change or remove the moments, and with them the order and any gap."]}, "run_times": {"this_property": ["r²SCAN finite-difference Γ-point phonons with their ground state (32 atoms, 60 k-points, spin-polarised): 5.1 min on 16 vCPUs (AMD EPYC).", "r²SCAN single point with Berry-phase polarisation, 25 runs (32 atoms, 90 k-points, spin-polarised): 10 to 41 s each on 16 vCPUs (AMD EPYC), summing to 13 min.", "HSE06 single point (32 atoms, 16 k-points, spin-polarised): 31 s on 16 vCPUs (AMD EPYC).", "HSE06 DFPT permittivity and Born charges with their ground state (32 atoms, 16 k-points, further k-points of its own for the field's response, spin-polarised): 3.1 min on 32 vCPUs (AMD EPYC).", "PBEsol+U single point (32 atoms, 36 k-points, spin-polarised): 12 s on 4 vCPUs (AMD EPYC).", "PBEsol+U single point (32 atoms, 144 k-points, spin-polarised): 19 s on 16 vCPUs (AMD EPYC).", "PBEsol+U relaxation (32 atoms, 36 k-points, spin-polarised, 7 steps): 13 s on 16 vCPUs (AMD EPYC).", "PBEsol+U single point with band energies, 3 runs (32 atoms, 144 k-points, spin-polarised): from 17 s (bands at 17 k-points) to 26 s (bands at 70 k-points) on 16 vCPUs (AMD EPYC), summing to 65 s.", "PBEsol+U DFPT Γ-point phonons, permittivity and Born charges with their ground state (32 atoms, 60 k-points, further k-points of its own for the field's response, spin-polarised): 3.0 min on 16 vCPUs (AMD EPYC).", "Together these used 7.9 vCPU-hours."]}}